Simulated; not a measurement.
{"formula": "Ta2VRh", "space_group": "Ama2", "property": "plasma frequency and Fermi velocity", "method": {"name": "r²SCAN", "program": "The DFT code and BoltzTraP2 26.3.1", "known_error": "In our tests on 28 metals, its plasma frequencies missed the measured ones by 13% in the median and were mostly too high, most of all in the magnets Fe and FeSn, at 1.7 and 2.6 times the measured."}, "notes": ["BoltzTraP2 interpolated the bands from 275 irreducible k-points. The sums over the Fermi surface are at 300 K, without spin–orbit coupling. The plasma frequency is Drude's, unscreened. All electrons are taken to have one mean free path λ, which isn't calculated. Correlations that make electrons heavier are left out."], "structure": {"cell": {"a": 5.082, "b": 7.075, "c": 7.044}, "sites": [["Ta", "4a", 0, 0, 0], ["Ta", "4b", 0.25, 0.1245, 0.382], ["V", "4b", 0.25, 0.3745, 0.1314], ["Rh", "4b", 0.25, 0.2497, 0.754]], "relaxed_in": "r²SCAN", "starting_structure": "a calculated one from the Open Quantum Materials Database"}, "values": {"plasma_frequency_eV": 3.51, "rms_fermi_velocity_1e5_m_per_s": 4.08, "resistivity_times_mean_free_path_1e-16_ohm_m2": 16.9, "lowest_plasma_frequency_eV": 3.48, "highest_plasma_frequency_eV": 3.56, "resistivity_times_mean_free_path_along_best_axis_1e-16_ohm_m2": 16.3, "resistivity_times_mean_free_path_along_worst_axis_1e-16_ohm_m2": 17.2}, "ground_state": {"method": "r²SCAN", "program": "dft", "energy_above_hull_meV_per_atom": 34, "magnetic_order": "none"}, "notes_on_the_results": {"notes": ["The plasma frequency is 3.56 eV along a, 3.51 along c and 3.48 along b, with a root mean square of 3.51. On their own k-mesh, these sums have 0.45 states per eV and atom at the Fermi level.", "The resistivity times λ is 16.3 × 10⁻¹⁶ Ω m² along a, 17.0 along c and 17.2 along b, with a harmonic mean of 16.9."]}, "run_times": {"this_property": ["r²SCAN single point with band energies (8 atoms, 360 k-points, bands at 111 k-points): 47 s on 4 vCPUs (Intel Xeon).", "r²SCAN single point with band energies, 2 runs (8 atoms, 360 k-points): 19 s (bands at 320 k-points) and 22 s (bands at 275 k-points) on 16 vCPUs (Intel Xeon).", "BoltzTraP2, band interpolation and Boltzmann transport, 2 runs (8 atoms): 4 s (7 bands, 111 irreducible k-points) and 4 s (8 bands, 275 irreducible k-points) on 4 vCPUs (Intel Xeon).", "Together these used 15 vCPU-minutes."]}}